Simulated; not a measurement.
{"formula": "BaAg2SnSe4", "space_group": "I222", "property": "band gap", "method": {"name": "HSE06, without phonons or spin–orbit coupling, but for the values that name the coupling", "program": "dft", "known_error": "In our tests on 80 compounds of Cu or Ag, HSE06 missed the measured gap by 0.35 eV on average, and was usually too narrow."}, "notes": ["The change that spin–orbit coupling makes to the gap is from HSE06 made self-consistent with it.", "Coordinates of k are in the reciprocal axes of the conventional cell."], "values": {"band_gap_eV": 0.87, "gap_type": "indirect", "valence_top_at": "zone-boundary point k = (0, 0, 1)", "conduction_bottom_at": "Γ", "least_direct_gap_eV": 1.12, "least_direct_gap_at": "zone-boundary point k = (0, 0, 1)", "band_gap_with_spin_orbit_eV": 0.86, "least_direct_gap_with_spin_orbit_eV": 1.13}, "measured": ["Measured: band gap 1.42 eV (orthorhombic)."], "structure": {"cell": {"a": 7.14, "b": 7.463, "c": 8.339}, "sites": [["Ag", "4i", 0, 0, 0.3208], ["Ba", "2b", 0.5, 0, 0], ["Sn", "2d", 0, 0.5, 0], ["Se", "8k", 0.205, 0.3019, 0.1738]], "relaxed_in": "r²SCAN+rVV10", "starting_structure": "a measured one from the Crystallography Open Database"}, "ground_state": {"method": "r²SCAN+rVV10", "program": "dft", "energy_above_hull_meV_per_atom": 0, "band_gap_eV": 0.38, "band_gap_with_spin_orbit_eV": 0.38, "magnetic_order": "none"}, "run_times": {"this_property": ["HSE06 single point with band energies (8 atoms, 4×4×4 k-mesh, bands at 1 k-point): 26 s on 16 vCPUs (AMD EPYC).", "HSE06 single point (8 atoms, 4×4×4 k-mesh): 35 s on 16 vCPUs (AMD EPYC).", "HSE06 single point (8 atoms, 16 k-points): 10 s on 16 vCPUs (AMD EPYC).", "HSE06+SOC single point (8 atoms, 16 k-points): 49 s on 16 vCPUs (AMD EPYC).", "Together these used 32 vCPU-minutes."]}}